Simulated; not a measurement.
{"film": "amorphous Ga–Zn oxide (Ga:Zn = 1:2)", "defect": "an oxygen vacancy", "method": "Plane-wave PAW DFT in VASP 6.6.1, with the potentials In_d, Ga_d_GW, Zn, O and H, at 450 eV, in a periodic amorphous cell of about 72 metal atoms, made self-consistent at the one k-point (¼, ¼, ¼). Each run begins with a rough one in PBEsol, which in a charged cell gives a BRMIX warning, as it starts from neutral atoms. Every run is a single point at a structure that r²SCAN relaxed in our DFT code, in a cell that a learned potential had quenched. A defect's structure is a minimum from a search about one site. It needn't be the lowest there, nor its charge the stable one. The cell has one defect for about 100 O, and a uniform background cancels any charge. Its O are matched to the perfect film's by the least movement, which also names any vacant site, and a distance from the defect is from the nearest of that site and its H. r²SCAN and LAK are meta-GGAs, and HSE06 is a screened hybrid. A hyperfine coupling, as ESR or ENDOR sees it, is between the cell's one unpaired electron and a nucleus, with the atoms at rest, scalar relativity and no spin–orbit coupling. It has an isotropic (Fermi contact) part and a dipolar one, and its principal values include both. The core's polarisation is included for O, and left out for the metals. The nuclear g-factors are 5.586 for ¹H, −0.758 for ¹⁷O, 1.231 for ¹¹⁵In, 1.344 for ⁶⁹Ga and 0.350 for ⁶⁷Zn, from PySCF's table. An atom's spin is that within its own sphere, so the atoms' spins add up to less than one, and H's small sphere holds only about 37% of a neutral H atom's. The spread is the share of the atoms over which the spin lies, by the participation ratio of their spins' sizes. The pattern's standard deviation is that in field of all the ESR lines together, resolved splittings included, from the couplings of all the cell's In, Ga and H, taken as those isotopes, over all directions, at a g of 2 and in a much greater field. It isn't one line's width, and where one nucleus gives most of it, ESR may see separate lines. In, Ga and Zn count as bonded to O within 2.65, 2.35 and 2.5 Å, and to H within 2.45, 2.2 and 2.25, and H to O within 1.3.", "film's_making": "The film is modelled by 7 cubic, periodic and stoichiometric cells of 156 atoms, with no surface and no hydrogen of their own. A learned potential cooled each from a melt, at 30 K/ps from 1,900 to 700 K, at no pressure. Most compositions were cooled more slowly, but those like this one then tend to crystallise. 1 more of this film's cells was dropped for beginning to crystallise. r²SCAN relaxed the cells to zero pressure, though a cube keeps a shear stress of about 1 GPa, and aged them: it put a vacancy (neutral, and +2) or a proton at each O, or a hydride beside each metal atom, relaxed, undid that and relaxed again, and kept any form that was over 0.04 eV lower with no O–O or metal–metal bond. A wider search can still find lower ones. A sputtered or ALD film isn't made so, and its structure may differ.", "known_errors": "Such a form is almost never the stable one, and many sites have none. Of about 2,100, 99% lay over the mean of the two neighbouring charges in HSE06, and a neutral H atom by 1.7 to 3.2 eV. In eight small radicals in r²SCAN, each element's largest principal values were on average within 3% of those of PySCF with all electrons. In another, whose spin lies in a p orbital of O, r²SCAN's isotropic part there was 50% too large, and HSE06's 4%. At a Zn with spin in its d shell, the core's term that is left out can exceed the isotropic coupling. In six defects' cells in r²SCAN, four k-points moved the largest isotropic coupling by at most 3%, though in three the gap closed, so a larger cell, which wasn't tried, might not hold the electron so. LAK's and HSE06's values are at r²SCAN's structure, and would differ at their own. No second code has repeated a film.", "lab_check": "Against the largest principal values at ten nuclei, of interstitial Zn in ZnSe, H in CaF₂, muonium in MgO and the radicals ZnH, GaO and InO, HSE06's median miss was 5%, with eight within 30%, which passes our bars of 15% and three quarters. r²SCAN's was 5%, and LAK's 6%. But the only Ga and In among them, in GaO and InO, were 46 and 68% too small in HSE06, 30 and 44% in r²SCAN, and 10 and 12% in LAK. We found no measured coupling of a vacancy, or in a film.", "series": "Hyperfine couplings: oxygen vacancies in amorphous Ga–Zn oxide (Ga:Zn = 1:2)", "cell": {"name": "cell 7, site 122", "atoms_with_no_defect": "Ga24 Zn48 O84", "side_Å": 12.62, "film's_density_g/cm³": 5.14}, "charge": "+1", "metals_about_the_vacant_site_in_the_perfect_film": "Ga2Zn2", "atoms_within_4_Å_of_the_defect_or_described_below,_by_their_numbers_in_this_cell,_xyz_in_Å": "the vacant site: 0.00 0.00 0.00; Zn 60: 1.66 -0.43 0.24; Ga 18: -0.15 0.66 -1.69; O 77: 0.54 -0.49 1.86; Ga 11: -0.51 1.09 1.80; O 109: -1.97 0.65 -1.56; O 79: 1.59 -2.12 -0.79; Zn 24: -0.17 -2.85 -0.26; O 147: 0.72 2.25 -1.73; O 98: -0.72 2.81 0.88; O 128: 2.79 0.89 1.06; O 150: 0.90 -0.04 -3.07; O 94: -2.29 0.98 2.02; O 82: -2.04 -2.52 -0.45; Ga 13: 1.87 -1.52 -2.61; Zn 43: -2.97 -0.99 -1.83; Zn 66: 2.07 0.81 2.90; Zn 59: -0.56 3.48 -1.01; Zn 33: 1.04 -2.24 2.79; O 103: 0.45 1.97 3.14; O 142: 0.14 -3.47 1.53; Zn 47: 2.93 2.48 -0.18; Zn 28: 2.67 -3.79 -0.35; Zn 32: 1.90 1.76 -3.31", "about_this_form": ["The perfect film here is a lower form of the cell, to which the search for this defect led."], "electrons": "one more than O²⁻, OH⁻, H⁻ and H₂ need", "spin's_spread": {"r²SCAN": 0.058, "LAK": 0.057, "HSE06": 0.05}, "atom_with_the_most_spin_in_its_sphere": {"r²SCAN": "Ga 18", "LAK": "Ga 18", "HSE06": "Ga 18"}, "nuclei,_which_are_any_H_and_the_atoms_with_the_most_spin_or_contact_density": [{"nucleus": "⁶⁹Ga of atom 18", "neighbours": "O at 1.82, 1.83 and 1.87 Å; nearest metal Zn at 2.84 Å", "from_the_defect_Å": 1.81, "in_the_perfect_film": "O at 1.81, 1.83, 1.86 and 1.88 Å; nearest metal Zn at 2.85 Å", "moved_from_there_Å": 0.16, "spin_in_s,_p_and_d": {"r²SCAN": "0.056 0.079 0.016", "LAK": "0.058 0.080 0.015", "HSE06": "0.059 0.085 0.018"}, "isotropic_coupling_MHz": {"r²SCAN": 1074, "LAK": 1104, "HSE06": 1111}, "principal_values_MHz": {"r²SCAN": [1013, 1022, 1188], "LAK": [1038, 1047, 1228], "HSE06": [1045, 1055, 1232]}}, {"nucleus": "⁶⁷Zn of atom 60", "neighbours": "O at 1.92, 1.97 and 1.98 Å; nearest metal Ga at 2.86 Å", "from_the_defect_Å": 1.73, "in_the_perfect_film": "O at 1.90, 1.98, 2.04 and 2.08 Å; nearest metal Zn at 2.73 Å", "moved_from_there_Å": 0.43, "spin_in_s,_p_and_d": {"r²SCAN": "0.025 0.033 0.018", "LAK": "0.025 0.034 0.017", "HSE06": "0.029 0.036 0.016"}, "isotropic_coupling_MHz": {"r²SCAN": 115, "LAK": 107, "HSE06": 124}, "principal_values_MHz": {"r²SCAN": [105, 109, 131], "LAK": [96, 101, 124], "HSE06": [114, 117, 140]}}, {"nucleus": "¹⁷O of atom 147", "neighbours_(and_how_many_O_each_metal_has)": "Ga at 1.82 Å (3 O), Zn at 1.92 Å (4 O), Zn at 2.04 Å (5 O)", "from_the_defect_Å": 2.93, "in_the_perfect_film": "Ga at 1.81 Å (4 O), Zn at 1.91 Å (4 O), Zn at 1.97 Å (5 O)", "moved_from_there_Å": 0.22, "spin_in_s,_p_and_d": {"r²SCAN": "0.004 0.068 0.000", "LAK": "0.005 0.070 0.000", "HSE06": "0.005 0.067 0.000"}, "isotropic_coupling_MHz": {"r²SCAN": -37.0, "LAK": -39.6, "HSE06": -36.6}, "principal_values_MHz": {"r²SCAN": [-23.0, -23.2, -64.7], "LAK": [-26.2, -26.4, -66.3], "HSE06": [-22.6, -22.8, -64.4]}}, {"nucleus": "¹⁷O of atom 150", "neighbours_(and_how_many_O_each_metal_has)": "Ga at 1.83 Å (4 O), Ga at 1.87 Å (3 O), Zn at 2.07 Å (5 O)", "from_the_defect_Å": 3.2, "in_the_perfect_film": "Ga at 1.81 Å (4 O), Ga at 1.86 Å (4 O), Zn at 2.12 Å (5 O)", "moved_from_there_Å": 0.15, "spin_in_s,_p_and_d": {"r²SCAN": "0.004 0.063 0.000", "LAK": "0.005 0.065 0.000", "HSE06": "0.005 0.062 0.000"}, "isotropic_coupling_MHz": {"r²SCAN": -39.7, "LAK": -41.9, "HSE06": -38.3}, "principal_values_MHz": {"r²SCAN": [-26.4, -26.7, -65.9], "LAK": [-29.4, -29.7, -66.6], "HSE06": [-24.7, -25.4, -64.9]}}, {"nucleus": "⁶⁷Zn of atom 28", "neighbours": "O at 1.92, 1.97, 2.04 and 2.05 Å; nearest metal Zn at 2.87 Å", "from_the_defect_Å": 4.65, "in_the_perfect_film": "O at 1.91, 1.97, 2.00 and 2.09 Å; nearest metal Zn at 2.86 Å", "moved_from_there_Å": 0.07, "spin_in_s,_p_and_d": {"r²SCAN": "0.004 0.003 0.001", "LAK": "0.003 0.003 0.001", "HSE06": "0.003 0.003 0.001"}, "isotropic_coupling_MHz": {"r²SCAN": 16.5, "LAK": 14.5, "HSE06": 14.1}, "principal_values_MHz": {"r²SCAN": [15.8, 15.8, 17.8], "LAK": [13.8, 13.9, 15.9], "HSE06": [13.5, 13.5, 15.3]}}, {"nucleus": "⁶⁷Zn of atom 32", "neighbours": "O at 2.04, 2.05, 2.07, 2.19 and 2.20 Å; nearest metal Ga at 2.84 Å", "from_the_defect_Å": 4.2, "in_the_perfect_film": "O at 1.97, 2.06, 2.09, 2.12 and 2.30 Å; nearest metal Ga at 2.85 Å", "moved_from_there_Å": 0.06, "spin_in_s,_p_and_d": {"r²SCAN": "0.003 0.000 0.001", "LAK": "0.003 0.000 0.001", "HSE06": "0.003 0.000 0.001"}, "isotropic_coupling_MHz": {"r²SCAN": 14.2, "LAK": 11.6, "HSE06": 12.6}, "principal_values_MHz": {"r²SCAN": [14.0, 14.1, 14.4], "LAK": [11.5, 11.5, 11.9], "HSE06": [12.4, 12.4, 12.9]}}], "ESR_pattern's_standard_deviation_mT": {"whole": {"r²SCAN": 43.1, "LAK": 44.3, "HSE06": 44.5}, "without_the_nucleus_that_adds_most": {"r²SCAN": 1.8, "LAK": 1.6, "HSE06": 1.7}}, "run_times": ["r²SCAN single point with spin, and hyperfine couplings, in VASP (155 atoms): 1,427 s on 16 vCPUs (AMD EPYC).", "LAK single point with spin, and hyperfine couplings, in VASP (155 atoms): 1,144 s on 16 vCPUs (Intel Xeon).", "HSE06 single point with spin, and hyperfine couplings, in VASP (155 atoms): 3,724 s on 32 vCPUs (AMD EPYC)."]}